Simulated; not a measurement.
{"formula": "Mg2CdSe3", "space_group": "Cc", "property": "point defect", "of": {"defect": "Cd on Se's site", "site": ["Se", "4a", 0.3707, 0.0874, 0.1184]}, "method": {"name": "r²SCAN+rVV10 supercell at one k-point, searched from several starting structures in PBEsol, corrected for its size, and set against HSE06's band edges", "program": "VASP 6.6.1, with our DFT code for the band edges and the permittivity, and pydefect 0.10.1 for the correction"}, "notes": ["The remaining notes are on the crystal's structure and ground state.", "The gap in r²SCAN+rVV10 is typically 20 to 30% too narrow, by our tests."], "caution": "Some of these results are doubtful; see the notes after them.", "structure": {"cell": {"a": 7.327, "b": 12.691, "c": 7.33, "beta": 109.48}, "sites": [["Mg", "4a", 0, 0.0828, 0], ["Mg", "4a", 0.0017, 0.2488, 0.5], ["Cd", "4a", 0.0019, 0.415, 0.001], ["Se", "4a", 0.3707, 0.0874, 0.1184], ["Se", "4a", 0.373, 0.2552, 0.6287], ["Se", "4a", 0.385, 0.4168, 0.129]], "relaxed_in": "r²SCAN+rVV10", "starting_structure": "a calculated one from the Alexandria database"}, "values": {"host_band_gap_eV": 2.88, "stable_charges": [3, 2, 1, 0], "transition_levels": [{"charges": "+3/+2", "above_valence_band_eV": 0.01, "below_conduction_band_eV": 2.87}, {"charges": "+2/+1", "above_valence_band_eV": 1.75, "below_conduction_band_eV": 1.14}, {"charges": "+1/0", "above_valence_band_eV": 1.81, "below_conduction_band_eV": 1.07}], "formation_energy_with_fermi_level_at_valence_band_top_eV": {"+4": -0.32, "+3": -0.49, "+2": -0.48, "+1": 1.27, "0": 3.08, "-1": 6.19, "-2": 9.67}, "formation_energy_with_fermi_level_in_mid_gap_eV": 2.41, "growth_for_these_energies": {"favours_the_defect": "most", "chemical_potentials_from_elements_at_0_K_eV": {"Cd": 0.0, "Se": -1.45}, "in_equilibrium_with": ["the phases into which the crystal would decompose, in its place", "elemental Cd", "solid CdSe from the Materials Project"]}, "opposite_growth": {"chemical_potentials_from_elements_at_0_K_eV": {"Cd": -1.39, "Se": -0.07}, "in_equilibrium_with": ["the phases into which the crystal would decompose, in its place", "solid CdSe from the Materials Project", "solid MgSe from the Materials Project", "solid MgSe₂ from the Materials Project"], "adds_to_formation_energy_eV": 2.77}, "unpaired_electrons": {"+3": 1, "+2": 0, "+1": 1, "0": 0}, "capture_of_a_carrier": {"charge_before": 1, "captures": "hole", "zero_phonon_line_eV": 1.75, "relaxation_energy_eV": 0.72, "mean_phonon_energy_meV": 16, "huang_rhys_factor": null, "classical_barrier_to_nonradiative_capture_eV": 0.37, "emission_peak_if_radiative_eV": 1.03, "emission_width_at_300_K_eV": 0.46}}, "ground_state": {"method": "r²SCAN+rVV10", "program": "our DFT code", "energy_above_hull_meV_per_atom": 17, "magnetic_order": "none"}, "notes_on_the_results": {"notes": ["Charges from +4 to −4 were calculated, in a supercell of 48 atoms whose images lie 11.2 Å apart. There, at one mean-value k-point, away from Γ, VASP relaxed 31 defect structures with PBEsol, and then, with r²SCAN+rVV10, the best at each charge that the defect held. A relaxation stops, often at its first step in the second functional, once it is predicted to gain under 4 meV more in the first or 8 meV in the second, and that gain is counted. One that runs out of steps may have up to 50 meV left. The size correction (after Kumagai and Oba) uses a static permittivity of 7.5. Of three sites it is on the one that is lowest at a charge of −4, by 0.41 and 0.88 eV in PBEsol. Its other charges were started only there, and on another site its levels may differ.", "Aligned by the mean electrostatic potential, HSE06's valence-band top lies 0.31 eV below r²SCAN+rVV10's, and its conduction-band bottom 0.13 eV above r²SCAN+rVV10's, whose gap is 2.44 eV with the supercell's settings. Unless it is said below, a deep level stays put while those edges move, so its depth changes by that edge's shift.", "No negative state was found to be stable in the gap (though the crossing (0/−1) lies only 0.22 eV inside the conduction band).", "At a charge of 0, it has 2 Mg at 2.74 to 2.82 Å and 2 Cd at 2.82 to 2.85 Å, where Se had 2 Mg at 2.56 Å and 2 Cd at 2.64 Å, and lies 0.4 Å off the site, and 2 Cd atoms have moved 0.8 Å off their sites. At a charge of +1, with one unpaired electron and 46% of the atoms' spin on two Cd, it has 2 Cd at 2.87 to 2.93 Å and 2 Mg at 2.90 to 3.00 Å, where Se had 2 Mg at 2.56 Å and 2 Cd at 2.64 Å. At a charge of +2, it has 1 Cd at 2.83 Å, 2 Mg at 2.94 Å and 3 Se at 2.96 to 3.11 Å, where Se had 2 Mg at 2.56 Å and 2 Cd at 2.64 Å (of which 1 Cd is now 4.74 Å away), and lies 1.6 Å off the site. At a charge of +3, with one unpaired electron and 39% of the atoms' spin on one Cd, it has 3 Se at 2.75 to 2.80 Å, 1 Cd at 3.04 Å and 2 Mg at 3.21 to 3.30 Å, where Se had 2 Mg at 2.56 Å and 2 Cd at 2.64 Å (of which 1 Cd is now 5.26 Å away), and lies 2.0 Å off the site.", "At a charge of +4 it or the atoms near it can rearrange, but the best such structure that was found misses being stable by 0.17 eV where it comes nearest: it has 3 Se at 2.59 Å, where Se had 2 Mg at 2.56 Å and 2 Cd at 2.64 Å (of which 2 Mg are now 3.60 to 3.79 Å away and 2 Cd are now 3.55 to 5.86 Å away), and lies 2.6 Å off the site, and 2 Mg atoms have moved 0.9 to 1.0 Å away from the defect's site.", "These energies put the crystal 17 meV per atom above its competing phases of other formulas, which is within the functional's error, so it is taken as level with them, which narrows the chemical potentials' range or fixes them.", "At a charge of +1 the defect can capture a hole from the valence-band top, which frees 1.75 eV. The atoms then move, by 18.2 amu^½ Å in mass-weighted distance, and give 0.72 eV to phonons, so the emission peaks at 1.03 eV. Of that relaxation, 0.17 eV is the correction for the cell's size, mostly for the ions' polarisation beyond it. The motion and its forces are only those within the cell. By the forces that set off that motion, the phonons' mean energy is 16 meV, and so the Huang–Rhys factor is 45. That makes the band 0.25 eV wide at half its height in the cold, and 0.46 eV at 300 K. The two states' parabolas cross 0.37 eV up, which is the classical barrier to capture without light. Any error in HSE06's gap passes into these energies. Stiff modes rule the phonons' mean energy, and far softer ones the atoms' motion, so that Huang–Rhys factor can't be trusted. In our tests in GaN, this method's emission peaks were 0.15 to 0.9 eV too low.", "That near the valence-band top, and at so high a charge, (+3/+2) may not lie in the gap at all, given the error of the correction for the cell's size.", "With the Fermi level less than 0.24 eV above the valence-band top its energy is below zero, so it would form until it had pushed the Fermi level back.", "The size correction reaches 3.2 eV, so the energy at a charge of +4 and +3 is less sure. The level (+3/+2) lies inside r²SCAN's own valence band, and would leave the gap if it moved with that edge to HSE06's. The charge +1 is stable by only 0.03 eV, which is within this method's error, so it may not be stable at all. At a charge of +3 it has moved so far that it is really an interstitial beside a vacancy. Only the nearest neighbours are listed, so longer bonds may be left out. HSE06 often makes so wide a gap too narrow, by a few tenths of an eV or, in the widest, by over 2 eV, so levels may lie further from one edge or both than is given, and one just inside the true gap may be missed. The edges' error also passes into the formation energies of charged states, and of those with a shallow or localised carrier."], "on_the_method": {"known_error": "This sort of defect wasn't checked systematically, but donors' levels deeper than 0.1 eV were 0.4 eV from measured ones on average, and anion vacancies' 0.6 eV; formation energies were 0.5 eV off for Schottky and Frenkel pairs, nearly all in halides, and a like calculation of neutral oxygen vacancies was 0.8 eV off."}}, "run_times": {"this_property": ["Our DFT code, r²SCAN single point, 2 runs (12 atoms): 19 s (36 k-points) and 56 s (5×5×5 k-mesh) on 4 vCPUs (Intel Xeon).", "Our DFT code, r²SCAN single point with band energies, 2 runs (12 atoms, 36 k-points): 28 s (bands at 13 k-points) and 73 s (bands at 78 k-points) on 4 vCPUs (Intel Xeon).", "Our DFT code, HSE06 single point with band energies (12 atoms, 36 k-points, bands at 1 k-point): 2.1 min on 16 vCPUs (AMD EPYC).", "Our DFT code, r²SCAN single point with band energies (12 atoms, 4×4×4 k-mesh, bands at 4 k-points): 20 s on 4 vCPUs (AMD EPYC).", "Our DFT code, r²SCAN DFPT Γ-point phonons, permittivity and Born charges with their ground state (12 atoms, 60 k-points, further k-points of its own for the field's response): 1.8 min on 16 vCPUs (AMD EPYC).", "pydefect, finite-size charge corrections, 36 runs: 2 to 3 s each on 4 vCPUs (AMD EPYC), summing to 92 s.", "Its runs, timed or not, include those on the perfect crystal, and any on an element, but not those behind its hull of competing phases."]}}